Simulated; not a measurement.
{"formula": "Tl3CoCl5", "space_group": "I4/mcm", "property": "band gap and magnetic moments under pressure", "method": {"name": "r²SCAN+U+rVV10 (U = 2.3 eV on Co), from cells of slightly less and more volume with the shape and atoms relaxed, at 0 K", "program": "dft", "known_error": "In our tests of r²SCAN on nine mostly stiff crystals without moments, the gap's dE/d ln V was on average 1.0 eV from the measured one and its dE/dP 7 meV per GPa, though a soft crystal's error per GPa can be many times that, and those tests say nothing of a magnet's slopes."}, "notes": ["The slopes leave out spin–orbit coupling, which can change them.", "The remaining notes are on the crystal's structure and ground state.", "In our tests on five chlorides and bromides, the gap in r²SCAN with a U was up to 1.5 eV too narrow.", "r²SCAN+U+rVV10 can choose the wrong magnetic order, or give one to a crystal that really has none."], "values": {"gap_slope_with_pressure_meV_per_GPa": -169, "gap_slope_with_log_volume_eV": 4.07, "least_direct_gap_slope_with_log_volume_eV": 3.93, "log_moment_slope_with_log_volume": 0.01, "hydrostatic_bulk_modulus_GPa": 24.2}, "structure": {"cell": {"a": 8.222, "c": 14.502}, "sites": [["Tl", "4a", 0, 0, 0.25], ["Tl", "8h", 0.1559, 0.6559, 0], ["Co", "4b", 0, 0.5, 0.25], ["Cl", "4c", 0, 0, 0], ["Cl", "16l", 0.1548, 0.6548, 0.3453]], "relaxed_in": "r²SCAN+U+rVV10 (U = 2.3 eV on Co)", "starting_structure": "a measured one from the Crystallography Open Database"}, "ground_state": {"method": "r²SCAN+U+rVV10", "program": "dft", "energy_above_hull_meV_per_atom": 3, "band_gap_eV": 2.79, "band_gap_with_spin_orbit_eV": 2.73, "magnetic_order": "antiferromagnetic"}, "notes_on_the_results": {"notes": ["With 2% less and more volume (steps of 0.02 in ln V), and the shape and atoms relaxed, in the same magnetic order, the pressure changes by +0.51 and −0.46 GPa, which is a bulk modulus of 24.2 GPa. Each 1% of volume changes a by 0.41% and c by 0.19%.", "The r²SCAN+U+rVV10 gap changes by −83 meV when squeezed and by +80 meV when stretched, so dE/d ln V is 4.07 eV and dE/dP is −168.6 meV per GPa.", "The least direct gap changes by −80 meV when squeezed and by +77 meV when stretched, so its dE/d ln V is 3.93 eV and its dE/dP is −162.6 meV per GPa.", "The integral of the spin density's size, which is 0.34 μB per atom, changes by −0.02% when squeezed and by +0.01% when stretched, so d ln m/d ln V is 0.01."]}, "run_times": {"this_property": ["r²SCAN+U+rVV10 relaxation in a fixed cell, 5 runs (18 atoms, 75 k-points, spin-polarised): from 21 s (1 step) to 32 s (3 steps) on 16 vCPUs (AMD EPYC), summing to 2.0 min.", "r²SCAN+U+rVV10 single point with band energies, 3 runs (18 atoms, 75 k-points, bands at 21 k-points, spin-polarised): 20 to 23 s each on 16 vCPUs (AMD EPYC), summing to 66 s.", "Together these used 50 vCPU-minutes."]}}